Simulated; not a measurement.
{"formula": "Ce2O3", "space_group": "P-3m1", "property": "the gap and the moments in HISS, a hybrid with two range separations", "method": {"name": "a middle-range hybrid, starting from the crystal as relaxed in r²SCAN+U (U = 1 eV on Ce)", "program": "dft", "run_in": "HISS", "in_general": "HISS has exact exchange only at middle range (Lucero et al., 2012). Spin–orbit coupling and zero-point motion are left out. Allowing for those, in our tests it usually beat HSE06 in main-group semiconductors above 1.5 eV (tetrahedral ones mostly within 0.3), copper and silver halides, and wide-gap ionic crystals, though there it stays too narrow. Narrower gaps were too wide, and transition-metal oxides' by up to 3 eV. The DFT code gives the levels and the moments, and our own scripts find the band edges among them.", "caveats": ["The authors of HISS fitted its three parameters partly to the band gaps of a small set of solids, and this crystal may have been among them.", "A structure of 1926 has it in P321. This is the accepted one, in P-3m1."]}, "notes": ["The DFT code calculated the crystal as relaxed in r²SCAN+U, with no atom moved and in its magnetic order, in HISS, which has exact exchange only at middle range, on PBE: at most 36%, where two electrons are 0.8 Å apart, and none where they meet or are far apart."], "values": {"band_gap_by_HISS_in_eV": 4.07, "excess_of_the_least_direct_gap_over_the_band_gap_by_HISS_in_eV": 0.14}, "structure": {"cell": {"a": 3.877, "c": 6.091}, "sites": [["Ce", "2d", "1/3", "2/3", 0.2458], ["O", "1a", 0, 0, 0], ["O", "2d", "1/3", "2/3", 0.6457]], "relaxed_in": "r²SCAN+U (U = 1 eV on Ce)", "starting_structure": "a calculated one from the Materials Project"}, "notes_on_the_results": {"notes": ["Band gap (HISS): 4.07 eV, indirect, from Γ to K. The least direct gap is 4.20 eV, at K. r²SCAN+U's own gap is 1.33 eV, and direct.", "Moments in HISS: Ce 0.93 (0.92 before) μB, with a net moment of 0.00 μB per formula unit."]}, "run_times": {"this_calculation": ["HISS single point with band energies (5 atoms, 108 k-points, bands at 2 k-points, spin-polarised): 94 s on 16 vCPUs (Intel Xeon)."]}}